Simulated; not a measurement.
{"formula": "Sr2BiMnS5", "space_group": "Cmc2_1", "property": "Bader charges", "method": {"name": "r²SCAN, with Bader's analysis of the density", "program": "our DFT code", "known_error": "In our tests on over 100 crystals, our DFT code's and VASP's mean charges of an element differed by 0.01 e in the median, and by about 0.3 e at most, in perchlorates, where our DFT code's match a calculation with all the electrons."}, "notes": ["Sites are numbered by element in the order of the structure's list, and are given only where an element's atoms differ by 0.05 e or more.", "A Bader charge is not an oxidation state: in a salt it's usually smaller, and in an alloy it also counts how the atoms share the space.", "Our own script averages the atoms' charges, and gives any maximum of the density on a bond between two like atoms of a non-metal or metalloid to those atoms.", "The values leave out spin–orbit coupling.", "The remaining notes are on the crystal's structure and ground state.", "Without spin–orbit coupling, the gap in r²SCAN of a compound of Pb, Bi or Po can be far wider than the real one, as it is in PbTe and Bi₂Te₃.", "r²SCAN can choose the wrong magnetic order, or give one to a crystal that really has none."], "caution": "The crystal's structure or ground state is in some doubt; see the notes after the results.", "structure": {"cell": {"a": 4.078, "b": 17.623, "c": 12.316}, "sites": [["Sr", "4a", 0, 0.1162, 0], ["Sr", "4a", 0, 0.1253, 0.3491], ["Bi", "4a", 0, 0.1978, 0.6526], ["Mn", "4a", 0, 0.4538, 0.2583], ["S", "4a", 0, 0.0152, 0.6784], ["S", "4a", 0, 0.2942, 1.0001], ["S", "4a", 0, 0.3278, 0.3187], ["S", "4a", 0, 0.3436, 0.6739], ["S", "4a", 0, 0.4948, 0.9222]], "relaxed_in": "r²SCAN", "starting_structure": "a calculated one from the Alexandria database"}, "values": {"mean_charges_e": {"Sr": 1.56, "Bi": 1.33, "Mn": 1.21, "S": -1.13}, "charges_of_unlike_sites_e": {"S1": -1.12, "S2": -1.14, "S3": -1.12, "S4": -1.22, "S5": -1.08}, "mean_basin_volumes_Å3": {"Sr": 18.8, "Bi": 22.5, "Mn": 12.1, "S": 29.8}}, "ground_state": {"method": "r²SCAN", "program": "our DFT code", "energy_above_hull_meV_per_atom": 50, "magnetic_order": "antiferromagnetic"}, "notes_on_the_results": {"notes": ["The remaining notes are on the crystal's structure and ground state.", "Against the structure on which the magnetic orders were first compared, the lowest one's relaxation shifts atoms by up to 0.09 Å.", "The ground state's band edges weren't searched for again with spin–orbit coupling, so its gap with that may be too wide."]}, "run_times": {"this_property": ["Our DFT code, r²SCAN single point with Bader charges (36 atoms, 96 k-points, spin-polarised): 2.7 min on 16 vCPUs (AMD EPYC)."]}}